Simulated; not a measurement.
{"formula": "YSbF8", "space_group": "P2_1/m", "property": "spin–orbit splittings at the band edges", "method": {"name": "r²SCAN with spin–orbit coupling", "program": "dft", "known_error": "In our tests on 11 semiconductors with no atom heavier than tellurium, r²SCAN's split-off energies were typically 5% under the measured ones (in Carrier and Wei, arXiv:cond-mat/0403409), while its gaps are usually too narrow, and its spin splittings have had only one test against measurement (Sakano et al., arXiv:1205.3005)."}, "notes": ["The bands, and so the gap, were made self-consistent with spin–orbit coupling, with no atom moved.", "The crystal has an inversion, which with time reversal keeps every level twofold, so no band's spins are split.", "The remaining notes are on the crystal's structure and ground state.", "The gap of a halide in r²SCAN is typically 25 to 35% too narrow, by our tests."], "values": {"r²SCAN_gap_without_the_coupling_eV": 4.77, "r²SCAN_gap_with_the_coupling_eV": 4.78, "valence_top_at": "Γ", "conduction_bottom_at": "Γ", "valence_spin_splitting_meV": 0, "valence_spin_splitting_coefficient_α_eV_Å": 0, "conduction_spin_splitting_meV": 0, "conduction_spin_splitting_coefficient_α_eV_Å": 0}, "structure": {"cell": {"a": 6.247, "b": 6.484, "c": 6.937, "beta": 105.78}, "sites": [["Y", "2e", 0.0824, 0.25, 0.4239], ["Sb", "2e", 0.698, 0.25, 0.8095], ["F", "2e", 0.459, 0.25, 0.9197], ["F", "2e", 0.4968, 0.25, 0.5494], ["F", "2e", 0.887, 0.25, 0.0783], ["F", "2e", 0.9689, 0.25, 0.733], ["F", "4f", 0.1949, 0.5294, 0.5999], ["F", "4f", 0.2749, 0.0414, 0.2087]], "relaxed_in": "r²SCAN", "starting_structure": "a guess, made by putting other elements into another crystal's structure, and relaxing or resizing it with learned potentials"}, "ground_state": {"method": "r²SCAN", "program": "dft", "energy_above_hull_meV_per_atom": 0, "magnetic_order": "none"}, "notes_on_the_results": {"notes": ["Without the coupling, neither edge is a threefold level that lies clear of the other bands, so no split-off energy is given."]}, "run_times": {"this_property": ["r²SCAN+SOC single point with band energies (20 atoms, 36 k-points, with a search for the band edges over many further k-points): 16 s on 16 vCPUs (AMD EPYC)."]}}